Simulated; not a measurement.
{"formula": "Hf2Pt2Au", "space_group": "P4/mbm", "property": "relaxed structure and formation energy", "method": {"name": "r²SCAN", "program": "dft", "known_error": "On alloys and other crystals with few anions or none in our tests, it missed measured formation enthalpies by 0.05 eV per atom and volumes by 1.5% on average. Its competing phases and elements may have used any of our builds. Put on one zero, their energies agreed within 0.13 meV per atom in nine of ten, but about one magnetic run in fifty ended in another state."}, "notes": ["A learned potential took the relaxation's first steps, and DFT finished it. No distortion of lower symmetry was looked for, except any that an order of spins or orbitals brings, so the crystal may be unstable against one.", "The values with spin–orbit coupling rest on a further run, with no atom moved. All the others leave it out.", "The hull is built from a list of measured and predicted phases of these elements, in the same method. Most of those were relaxed by a learned potential and then loosely by DFT, which in a few left the potential's cell as it was.", "In our tests the cohesive energies of 22 transition metals missed by 0.4 eV per atom on average, and a compound carries its elements' errors in proportion.", "The states at the Fermi level are averaged over about 0.1 eV.", "The formation energy is relative to hcp Hf, fcc Pt and fcc Au.", "Our list of phases has no other structure of this formula, so none was compared."], "values": {"formation_energy_eV_per_atom": -0.976, "energy_above_hull_meV_per_atom": 100, "cohesive_energy_eV_per_atom": 6.48, "band_gap_eV": 0.0, "states_at_fermi_level_per_eV_per_atom": 0.54, "unenhanced_sommerfeld_coefficient_mJ_per_K2_per_mol_of_atoms": 1.28, "density_g_per_cm3": 16.95, "volume_Å3_per_atom": 18.5, "magnetic_order": "none", "formation_energy_with_spin_orbit_eV_per_atom": -0.974, "band_gap_with_spin_orbit_eV": 0.0, "states_at_fermi_level_with_spin_orbit_per_eV_per_atom": 0.5, "dimensions_of_bonding": 3, "is_polar": false, "nearest_neighbours_Å": {"Hf–Pt": 2.69, "Pt–Au": 2.92}, "neighbours": {"Hf": "6 Pt (2 at 2.69 and 4 at 2.80 Å), 4 Au at 3.24 Å and 3 Hf (2 at 3.31 and 1 at 3.55 Å)", "Pt": "6 Hf (2 at 2.69 and 4 at 2.80 Å), 1 Pt at 2.79 Å and 2 Au at 2.92 Å", "Au": "4 Pt at 2.92 Å, 8 Hf at 3.24 Å and 2 Au at 3.31 Å"}, "lowest_mixture_of_other_formulas": [{"formula": "HfPtAu", "space_group": "P4/nmm", "share_of_atoms": 0.6, "formation_energy_eV_per_atom": -0.979, "structure_is_from": "OQMD"}, {"formula": "HfPt", "space_group": "Cmcm", "share_of_atoms": 0.4, "formation_energy_eV_per_atom": -1.221, "structure_is_from": "the Materials Project"}], "energy_above_that_mixture_meV_per_atom": 100}, "structure": {"cell": {"a": 7.475, "c": 3.31}, "sites": [["Hf", "4g", 0.1681, 0.6681, 0], ["Pt", "4h", 0.3682, 0.8682, 0.5], ["Au", "2b", 0, 0, 0.5]], "relaxed_in": "r²SCAN", "before_relaxation": {"source": "a calculated one from the Alexandria database", "space_group": "P4/mbm", "cell": {"a": 7.519, "c": 3.32}, "sites": [["Hf", "4g", 0.1682, 0.6682, 0], ["Pt", "4h", 0.3685, 0.8685, 0.5], ["Au", "2b", 0, 0, 0.5]]}}, "notes_on_the_results": {"notes": ["No lower state came from starting with parallel or opposed spins."]}, "run_times": {"relaxation_and_ground_state": ["The learned potential PET-MAD, first guess at the structure, which DFT may not use (10 atoms): 13 s on 4 vCPUs (AMD EPYC).", "r²SCAN single point, 8 runs (10 atoms): from 12 s (63 k-points, spin-polarised) to 69 s (192 k-points, spin-polarised, light settings) on 4 vCPUs (Intel Xeon), summing to 4.7 min.", "r²SCAN single point, 3 runs (20 atoms, 96 k-points, spin-polarised, light settings): 16 to 28 s each on 16 vCPUs (Intel Xeon), summing to 67 s.", "r²SCAN relaxation (10 atoms, 275 k-points, 5 steps): 10 s on 16 vCPUs (Intel Xeon).", "r²SCAN single point with band energies (10 atoms, 252 k-points, bands at 140 k-points): 19 s on 16 vCPUs (Intel Xeon).", "r²SCAN single point with density of states (10 atoms, 108 k-points, 864-point k-mesh for the density of states): 37 s on 4 vCPUs (Intel Xeon).", "r²SCAN+SOC single point with density of states (10 atoms, 108 k-points, 864-point k-mesh for the density of states): 50 s on 16 vCPUs (Intel Xeon).", "Together these used 61 vCPU-minutes."]}}